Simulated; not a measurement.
{"formula": "NiTeO2", "space_group": "R-3m", "property": "magnetic ordering temperature, exchange couplings and magnons", "method": {"name": "r²SCAN linear response, with a classical Monte Carlo", "program": "The DFT code and UppASD 6.0.2"}, "notes": ["These values belong to the calculated collinear order, which may well not be the real one, and another order would have others.", "The spins are turned slightly, with all the electrons free to relax, and the energy is mapped on E = −Σ J e·e over pairs of unit vectors, so a positive J favours parallel spins.", "The response leaves out the U with which the crystal was relaxed.", "The model leaves out anisotropy, which can hold a collinear order against a small gain.", "The Curie–Weiss temperature is much rougher than an ordering temperature, and can have the wrong sign where couplings compete.", "A coupling's neighbours are the number of such pairs that an atom of its first site has, on average.", "The values leave out spin–orbit coupling.", "The remaining notes are on the crystal's structure and ground state.", "r²SCAN+U can choose the wrong magnetic order, or give one to a crystal that really has none."], "caution": "Some of these results are doubtful; see the notes after them.", "values": {"neel_temperature_K": null, "mean_field_temperature_K": null, "curie_weiss_temperature_K": -29, "model_keeps_the_order": false, "magnon_bandwidth_meV": null, "mean_spins_with_what_they_induce_μB": {"Ni": 1.97}, "chief_couplings": [{"pair": "Ni–Ni", "distance_Å": 3.16, "neighbours": 6, "spins": "parallel", "J_meV": 1.61}, {"pair": "Ni–Ni", "distance_Å": 5.47, "neighbours": 6, "spins": "parallel", "J_meV": -0.91}, {"pair": "Ni–Ni", "distance_Å": 6.31, "neighbours": 6, "spins": "parallel", "J_meV": -0.28}, {"pair": "Ni–Ni", "distance_Å": 6.45, "neighbours": 6, "spins": "opposed", "J_meV": 0.83}, {"pair": "Ni–Ni", "distance_Å": 7.18, "neighbours": 6, "spins": "opposed", "J_meV": -1.43}, {"pair": "Ni–Ni", "distance_Å": 7.84, "neighbours": 12, "spins": "opposed", "J_meV": -0.16}, {"pair": "Ni–Ni", "distance_Å": 12.63, "neighbours": 6, "spins": "parallel", "J_meV": -0.32}]}, "structure": {"cell": {"a": 3.156, "c": 18.549}, "sites": [["Ni", "3a", 0, 0, 0], ["Te", "3b", 0, 0, 0.5], ["O", "6c", 0, 0, 0.3892]], "relaxed_in": "r²SCAN+U (U = 2.4 eV on Ni)", "starting_structure": "a calculated one from the Alexandria database"}, "ground_state": {"method": "r²SCAN+U", "program": "dft", "energy_above_hull_meV_per_atom": 202, "magnetic_order": "antiferromagnetic", "kind_of_order_is_decided_in_this_method": false}, "notes_on_the_results": {"notes": ["An oxide or a halide without a gap is often a false metal, whose couplings can be far from the real crystal's.", "In this calculation it is a metal.", "All of one atom's couplings add up to: Ni +10.0 meV. In such a sum each counts as positive where it favours this order. The model fades them out between 12 and 24 Å, and each sum is of the faded ones, though the chief couplings are given whole. In the model, parallel spins lie 8.7 meV per spin above this order, with the structure held.", "Cooled in UppASD, the model ends in a spiral or canted state, 0.49 meV per spin below this order. That gain is 8.9% of the cooled state's energy. In that state the Ni–Ni pairs at 3.16 Å that are parallel in this order have a mean cosine of 0.00, and the Ni–Ni pairs at 5.47 Å that are parallel in this order have a mean cosine of −0.50.", "In a classical Monte Carlo (UppASD) the cooled state orders at 27 K, against 43 K in mean field. Since that state isn't the collinear order that was calculated, neither of its temperatures is given as a value. Couplings from small turns may not hold so far from the calculated order, so they suggest only that turning some spins would lower it.", "The response is on a k-mesh of 1,024 points, with a smearing of 0.1 eV.", "A metal's distant couplings converge slowly. In our test on 142 metals of up to 16 atoms, by the force theorem, a k-mesh 1.5 times as fine, with the couplings faded out by 36 Å, changed the mean-field temperature by a median 1%. It changed those stiffnesses and magnon speeds that we would give as values by a median 3%, and one in ten by over 14%, and it reversed the order's stability against small turns in 9 of the metals.", "The remaining notes are on the crystal's structure and ground state.", "The magnetic order is undecided, since the lowest states are too close to rank with confidence.", "The crystal comes out as a metal with its U, which suits insulators: a U favours moments, and an order of charges or orbitals that would open a gap can be missed."]}, "run_times": {"this_property": ["r²SCAN single point (8 atoms, 169 k-points, spin-polarised, light settings): 14 s on 4 vCPUs (Intel Xeon).", "r²SCAN single point with exchange couplings (8 atoms, 1,024 k-points, spin-polarised): 22 min on 4 vCPUs (Intel Xeon).", "UppASD, classical Heisenberg Monte Carlo temperature scan with the model's ground state (2 spins and 1,076 couplings per cell, supercells of some thousands of spins): 9.0 min on 2 vCPUs (AMD EPYC).", "Together these used 1.8 vCPU-hours."]}}